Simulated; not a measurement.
{"formula": "ZrMnAs", "space_group": "P-62m", "property": "relaxed structure and formation energy", "method": {"name": "r²SCAN", "program": "dft", "known_error": "On magnetic metals in our tests, it missed measured formation enthalpies by 0.08 eV per atom and volumes by 2% on average. Its competing phases and elements may have used any of our builds. Put on one zero, their energies agreed within 0.13 meV per atom in nine of ten, but about one magnetic run in fifty ended in another state."}, "notes": ["A learned potential took the relaxation's first steps, and DFT finished it. No distortion of lower symmetry was looked for, except any that an order of spins or orbitals brings, so the crystal may be unstable against one.", "The hull is built from a list of measured and predicted phases of these elements, in the same method. Most of those were relaxed by a learned potential and then loosely by DFT, which in a few left the potential's cell as it was.", "In our tests the cohesive energies of 22 transition metals missed by 0.4 eV per atom on average, and a compound carries its elements' errors in proportion.", "The states at the Fermi level are averaged over about 0.1 eV.", "A label such as As1 counts that element's sites, in the structure's order.", "A non-collinear magnetic order, of which none was calculated, may be lower.", "r²SCAN can give a metal moments that are too large, or that the real one lacks, and can choose the wrong order.", "r²SCAN's large moments on Mn made several metals' volumes over 5% too large in our tests."], "caution": "Some of these results are doubtful; see the notes after them.", "values": {"formation_energy_eV_per_atom": -0.862, "energy_above_hull_meV_per_atom": 26, "cohesive_energy_eV_per_atom": 4.79, "band_gap_eV": 0.0, "states_at_fermi_level_per_eV_per_atom": 0.5, "unenhanced_sommerfeld_coefficient_mJ_per_K2_per_mol_of_atoms": 1.19, "density_g_per_cm3": 7.32, "volume_Å3_per_atom": 16.72, "magnetic_order": "antiferromagnetic", "kind_of_order_is_decided_in_this_method": true, "net_moment_μB_per_formula_unit": 0.0, "dimensions_of_bonding": 3, "is_polar": false, "nearest_neighbours_Å": {"Mn–As": 2.52, "Zr–As": 2.78}, "neighbours": {"Zr": "5 As (1 at 2.78 and 4 at 2.79 Å), 6 Mn (2 at 3.01 and 4 at 3.06 Å) and 4 Zr at 3.58 Å", "Mn": "4 As (2 at 2.52 and 2 at 2.62 Å), 2 Mn at 2.91 Å and 6 Zr (2 at 3.01 and 4 at 3.06 Å) [MnAs₄ tetrahedron, angles 96 to 116°]", "As1": "6 Mn at 2.52 Å and 3 Zr at 2.78 Å [AsMn₆Zr₃ tricapped trigonal prism]", "As2": "3 Mn at 2.62 Å and 6 Zr at 2.79 Å [AsMn₃Zr₆ tricapped trigonal prism]"}, "lowest_mixture_of_other_formulas": [{"formula": "ZrAs", "space_group": "P6_3/mmc", "share_of_atoms": 0.667, "formation_energy_eV_per_atom": -1.332, "structure_is_from": "the Materials Project"}, {"formula": "Mn", "share_of_atoms": 0.333}], "energy_above_that_mixture_meV_per_atom": 26}, "structure": {"cell": {"a": 6.815, "c": 3.741}, "sites": [["Zr", "3f", 0.4073, 0, 0], ["Mn", "3g", 0.7533, 0, 0.5], ["As", "1a", 0, 0, 0], ["As", "2d", "1/3", "2/3", 0.5]], "relaxed_in": "r²SCAN", "before_relaxation": {"source": "a calculated one from the Alexandria database", "space_group": "P-62m", "cell": {"a": 6.708, "c": 3.783}, "sites": [["Zr", "3f", 0.4122, 0, 0], ["Mn", "3g", 0.7525, 0, 0.5], ["As", "1a", 0, 0, 0], ["As", "2d", "1/3", "2/3", 0.5]]}}, "notes_on_the_results": {"notes": ["Through its 5 As, Zr shares edges with 6 Zr and 6 Mn, and corners with 10 Zr (Zr–As–Zr 120 to 136°) and 6 Mn. Through its 4 As, Mn shares edges with 6 Zr and 2 Mn, and corners with 6 Zr and 10 Mn (Mn–As–Mn 96 to 141°).", "The formation energy is relative to ω-Zr (lower in r²SCAN than its usual form), antiferromagnetic δ-Mn (lower in r²SCAN than its usual form) and black As (not its usual form).", "Another structure of this formula, one built by analogy with a form of ZrNiAs, in space group Pnma, lies 4 meV per atom below the crystal, which counts as a tie, and has nearly the same volume.", "The relaxed crystal is itself among the listed phases, one built by analogy with a form of TiMnAs.", "In its magnetic order, a distortion strains the crystal by up to 0.3% and shifts atoms by up to 0.02 Å, which is averaged out in the structure that is given."]}, "run_times": {"relaxation_and_ground_state": ["The learned potential PET-OMat, first guess at the structure, which DFT may not use (9 atoms): 11 s on 4 vCPUs (Intel Xeon).", "r²SCAN single point, 4 runs (9 atoms, spin-polarised): from 19 s (96 k-points) to 54 s (832 k-points) on 4 vCPUs, summing to 2.5 min.", "r²SCAN single point, 9 runs (18 atoms, spin-polarised): from 10 s to 41 s (both of those: 180 k-points, light settings) on 16 vCPUs, summing to 3.6 min.", "r²SCAN relaxation, 3 runs (spin-polarised): from 18 s (9 atoms, 360 k-points, 6 steps) to 39 s (18 atoms, 120 k-points, 5 steps) on 16 vCPUs, summing to 78 s.", "r²SCAN single point with band energies (18 atoms, 300 k-points, bands at 150 k-points, spin-polarised): 53 s on 16 vCPUs (AMD EPYC).", "Together these used 1.7 vCPU-hours."]}}